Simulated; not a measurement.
{"formula": "C7H10ClN", "space_group": "Pca2_1", "property": "relaxed structure and formation energy", "method": {"name": "r²SCAN+rVV10", "program": "dft", "known_error": "On molecular and organic crystals with hydrogen in our tests, none with a Hubbard U, it put 14 formation energies 0.1 eV per atom below their measured enthalpies, and made volumes 5% too small, on average. Its competing phases and elements may have used any of our builds. Put on one zero, their energies agreed within 0.13 meV per atom in nine of ten, but about one magnetic run in fifty ended in another state."}, "notes": ["The hull is built from a list of measured and predicted phases of these elements, in the same method. Most of those were relaxed by a learned potential and then loosely by DFT, which in a few left the potential's cell as it was.", "The formation energy leaves out zero-point energy, which matters with so much hydrogen, and in our tests those of compounds rich in N–H bonds lay 0.06 to 0.19 eV per atom below their measured enthalpies.", "The cohesive energy is relative to free atoms, and not to free molecules.", "An organic compound can lie far above the hull and still keep, since its bonds change only over high barriers.", "The groups are judged by their atoms' distances, and leave out bonds to metals.", "A label such as C1 counts that element's sites, in the structure's order.", "The formation energy is relative to graphite, H₂ molecules, N₂ molecules and Cl₂ molecules.", "Our list of phases has no other structure of this formula, so none was compared.", "In a crystal of molecules, the gap in r²SCAN+rVV10 was typically 35 to 45% narrower than by G₀W₀ in our tests."], "structure": {"cell": {"a": 15.394, "b": 5.353, "c": 8.511}, "sites": [["C", "4a", 0.1294, 0.199, 0], ["C", "4a", 0.1648, 0.8206, 0.1671], ["C", "4a", 0.1607, 0.8661, 0.6047], ["C", "4a", 0.1919, 0.0197, 0.0737], ["C", "4a", 0.19, 0.6659, 0.6938], ["C", "4a", 0.222, 0.6444, 0.2267], ["C", "4a", 0.219, 0.0403, 0.5461], ["H", "4a", 0.0358, 0.7743, 0.1009], ["H", "4a", 0.0505, 0.9554, 0.2633], ["H", "4a", 0.0602, 0.6408, 0.2734], ["H", "4a", 0.0751, 0.2467, 0.0769], ["H", "4a", 0.1024, 0.1179, 0.8925], ["H", "4a", 0.0919, 0.8861, 0.5799], ["H", "4a", 0.1442, 0.5297, 0.7379], ["H", "4a", 0.1624, 0.372, 0.9691], ["H", "4a", 0.1971, 0.4921, 0.2976], ["H", "4a", 0.1948, 0.1945, 0.4762], ["N", "4a", 0.0724, 0.7968, 0.2038], ["Cl", "4a", 0.0239, 0.2993, 0.3859]], "relaxed_in": "r²SCAN+rVV10", "before_relaxation": {"source": "a measured one from the Crystallography Open Database", "space_group": "Pca2_1", "cell": {"a": 15.621, "b": 5.393, "c": 8.654}, "sites": [["C", "4a", 0.1267, 0.1949, 0], ["C", "4a", 0.1624, 0.8217, 0.1681], ["C", "4a", 0.1657, 0.8713, 0.6103], ["C", "4a", 0.1886, 0.0178, 0.0748], ["C", "4a", 0.1942, 0.6758, 0.7001], ["C", "4a", 0.219, 0.651, 0.2307], ["C", "4a", 0.2233, 0.0389, 0.5485], ["H", "4a", 0.0401, 0.775, 0.1168], ["H", "4a", 0.0488, 0.933, 0.2568], ["H", "4a", 0.0577, 0.663, 0.2618], ["H", "4a", 0.0792, 0.2281, 0.0709], ["H", "4a", 0.1045, 0.1215, 0.9045], ["H", "4a", 0.1062, 0.8905, 0.5908], ["H", "4a", 0.1545, 0.5592, 0.7406], ["H", "4a", 0.1562, 0.3506, 0.9758], ["H", "4a", 0.1987, 0.519, 0.2935], ["H", "4a", 0.2026, 0.1716, 0.4867], ["N", "4a", 0.0704, 0.7952, 0.2028], ["Cl", "4a", 0.0254, 0.2967, 0.3857]]}}, "values": {"formation_energy_eV_per_atom": -0.201, "energy_above_hull_meV_per_atom": 123, "cohesive_energy_eV_per_atom": 4.59, "band_gap_eV": 4.41, "gap_is_direct": false, "least_direct_gap_eV": 4.53, "density_g_per_cm3": 1.36, "volume_Å3_per_atom": 9.23, "magnetic_order": "none", "covalent_groups_of_non_metals_per_formula_unit": {"C7H10N": 1}, "dimensions_of_bonding": 0, "is_polar": true, "nearest_neighbours_Å": {"H–N": 1.04, "C–H": 1.08, "C–C": 1.39, "H–Cl": 2.09}, "neighbours": {"C1": "3 H at 1.09 Å and 1 C at 1.50 Å", "C2": "2 C at 1.39 Å and 1 N at 1.46 Å", "C3, C5, C6 and C7": "1 H at 1.08 Å and 2 C at 1.39 to 1.40 Å (C–C–C 119 to 121°)", "C4": "3 C (1 at 1.39, 1 at 1.40 and 1 at 1.50 Å)", "H1, H2 and H3": "1 N at 1.04 to 1.05 Å, facing 1 Cl at 2.09 to 2.16 Å (N–H···Cl 171 to 173°)", "H4, H5, H6, H7, H8, H9 and H10": "1 C at 1.08 to 1.09 Å", "N": "3 H (2 at 1.04 and 1 at 1.05 Å) and 1 C at 1.46 Å", "Cl": "3 H (1 at 2.09, 1 at 2.14 and 1 at 2.16 Å)"}, "lowest_mixture_of_other_formulas": [{"formula": "CH4", "space_group": "I-43m", "share_of_atoms": 0.395, "formation_energy_eV_per_atom": -0.258, "structure_is_from": "the Materials Project"}, {"formula": "NH4Cl", "space_group": "P-43m", "share_of_atoms": 0.316, "formation_energy_eV_per_atom": -0.706, "structure_is_from": "the Materials Project"}, {"formula": "C", "share_of_atoms": 0.289}], "energy_above_that_mixture_meV_per_atom": 123}, "measured": ["Measured at 120 K: a = 15.621 Å, b = 5.393 Å and c = 8.654 Å (Crystal Structure Report Archive 696, 2008; COD 1519886). The relaxed volume is 3.8% smaller. In the measured cell, the relaxed fractional coordinates put every atom but H within 0.10 Å of its measured place, and every H within 0.24 Å. A measured place of H is often rough, above all where it was found with X-rays, which hardly see H and put it too near the atom that it is bonded to."], "notes_on_the_results": {"notes": ["DFT reaches this structure both by itself and after a learned potential has taken the relaxation's first steps. No distortion of lower symmetry was looked for, except any that an order of spins or orbitals brings, so the crystal may be unstable against one.", "The strongest bonds, judged by their lengths, form separate C₇H₁₀N groups and single Cl atoms, and the shortest contact between those is H–Cl at 2.09 Å. Between atoms other than H it is N–Cl at 3.13 Å.", "No moments survive from a start with parallel spins.", "The band gap is indirect, from the zone-boundary point k = (0, 0.5, 0) to Γ. The least direct gap lies at the zone-boundary point k = (0, 0.5, 0). Here k is in the reciprocal axes of the conventional cell."]}, "run_times": {"relaxation_and_ground_state": ["The learned potential PET-MAD, first guess at the structure, which DFT may not use (76 atoms): 48 s on 4 vCPUs (AMD EPYC).", "r²SCAN+rVV10 single point, 2 runs (76 atoms, 12 k-points, spin-polarised): 10 to 11 s each on 16 vCPUs (AMD EPYC).", "r²SCAN+rVV10 relaxation, 3 runs (76 atoms): from 18 s (60 k-points, 2 steps) to 28 s (12 k-points, 11 steps) on 16 vCPUs (AMD EPYC), summing to 69 s.", "r²SCAN+rVV10 single point with band energies, 2 runs (76 atoms, 12 k-points): 16 s (bands at 19 k-points) and 24 s (bands at 37 k-points) on 16 vCPUs (AMD EPYC).", "Together these used 38 vCPU-minutes."]}}